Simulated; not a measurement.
{"formula": "La2Cu4Al3Sn", "space_group": "P-4m2", "property": "Mössbauer parameters", "of": {"nucleus": "119Sn"}, "method": {"name": "r²SCAN", "program": "dft", "known_error": "In our tests its isomer shifts missed 27 measured ones by 0.12 mm/s on average, and its splittings were typically a quarter off, and too large for tin(II)."}, "notes": ["The parameters are for atoms at rest. Velocities are for the γ ray of 23.87 keV. The splitting has the sign of eQVzz, for the excited level's tabulated quadrupole moment Q of −132 mb (Stone, IAEA, INDC(NDS)-0833, 2021).", "The isomer shift is against CaSnO₃ or SnO₂, from the density at the nucleus by a straight line that is fitted to the measured shifts of 27 sites. How well it ranks similar crystals hasn't been tested.", "Spin–orbit coupling is left out, which can move the gradients at and beside Sn. In our tests it moved some heavy elements' by next to nothing, and Bi's in Bi₂Se₃ by over half."], "values": {"sites": {"Sn": {"isomer_shift_mm_per_s": 1.66, "quadrupole_splitting_mm_per_s": 1.0, "Vzz_1e21_V_per_m2": -12.1, "asymmetry": 0, "Vzz_axis": "along c"}}}, "structure": {"cell": {"a": 4.322, "c": 10.356}, "sites": [["La", "2g", 0, 0.5, 0.2378], ["Cu", "1a", 0, 0, 0], ["Cu", "1b", 0.5, 0.5, 0], ["Cu", "2g", 0, 0.5, 0.6426], ["Al", "1c", 0.5, 0.5, 0.5], ["Al", "2g", 0, 0.5, 0.8838], ["Sn", "1d", 0, 0, 0.5]], "relaxed_in": "r²SCAN", "starting_structure": "a calculated one from the Alexandria database"}, "ground_state": {"method": "r²SCAN", "program": "dft", "energy_above_hull_meV_per_atom": 96, "magnetic_order": "none"}, "notes_on_the_results": {"notes": ["By Löwdin's projections, Sn's valence shell holds 1.34 s and 3.04 p electrons, of which the p orbital along the axis of Vzz holds 1.13 electrons, and the two across it 0.96 each on average. These counts move charge from anions to cations, so they compare only between sites with like neighbours, and to about 0.03 electron. In our tests an imbalance of under 0.2 electron followed the gradient poorly. In a few test crystals an s electron was worth about +3.6 mm/s of shift, and a p electron −0.4."]}, "run_times": {"this_property": ["r²SCAN single point with electric field gradients (10 atoms, 2,000 k-points): 26 s on 16 vCPUs (AMD EPYC).", "r²SCAN single point with electric field gradients (10 atoms, 968 k-points): 45 s on 4 vCPUs (AMD EPYC).", "r²SCAN single point (10 atoms, 432 k-points): 53 s on 4 vCPUs (AMD EPYC).", "Together these used 13 vCPU-minutes."]}}